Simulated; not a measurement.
{"formula": "KCuSnCl6", "space_group": "P-31c", "property": "electric field gradients and quadrupole couplings", "method": {"name": "r²SCAN+rVV10", "program": "dft", "known_error": "In our tests on 74 crystals, 83 quadrupole couplings of various elements lay typically 10% from the measured ones, and within 25% four times in five, though small ones can be far off."}, "notes": ["The gradients are for atoms at rest. Vzz is the tensor's principal value of largest size. A coupling is the size of eQVzz/h, for the isotope's tabulated quadrupole moment Q (Stone, IAEA, INDC(NDS)-0833, 2021).", "Spin–orbit coupling is left out, which can move the gradients at and beside Sn. In our tests it moved some heavy elements' by next to nothing, and Bi's in Bi₂Se₃ by over half.", "The remaining notes are on the crystal's structure and ground state.", "r²SCAN binds monovalent Cu in halides too weakly against divalent Cu and the metal, by 0.3 to 0.5 eV for each Cu atom in our tests against measurement. So it makes the real CuCl, CuBr and CuI unstable, and halides with less Cu too stable.", "r²SCAN+rVV10 puts Cu's and Ag's filled d levels too high, so such a compound's gap is typically 1 to 2 eV too narrow, and can close."], "structure": {"cell": {"a": 6.46, "c": 13.396}, "sites": [["K", "2b", 0, 0, 0], ["Cu", "2c", "1/3", "2/3", 0.25], ["Sn", "2d", "2/3", "1/3", 0.25], ["Cl", "12i", 0.0059, 0.3714, 0.645]], "relaxed_in": "r²SCAN+rVV10", "starting_structure": "a calculated one from the Alexandria database"}, "values": {"sites": {"K": {"Vzz_1e21_V_per_m2": -0.92, "asymmetry": 0.0, "isotope": "39K", "quadrupole_coupling_size_MHz": 1.35, "highest_NQR_line_MHz": 0.673}, "Cu": {"Vzz_1e21_V_per_m2": 0.97, "asymmetry": 0.0, "Vzz_axis": "along c", "isotope": "63Cu", "quadrupole_coupling_size_MHz": 5.16, "highest_NQR_line_MHz": 2.58}, "Sn": {"Vzz_1e21_V_per_m2": 0.134, "asymmetry": 0.0}, "Cl": {"Vzz_1e21_V_per_m2": 15.8, "asymmetry": 0.43, "isotope": "35Cl", "quadrupole_coupling_size_MHz": 31.2, "highest_NQR_line_MHz": 16.1}}}, "ground_state": {"method": "r²SCAN+rVV10", "program": "dft", "energy_above_hull_meV_per_atom": 49, "magnetic_order": "none"}, "notes_on_the_results": {"notes": ["By Löwdin's projections, Cu's d orbitals hold 9.87 electrons, and dxy + dx²−y² − (dxz + dyz)/2 − dz² is +0.01, with z along the axis of Vzz. These counts move charge from anions to cations, so they compare only between sites with like neighbours, and to about 0.03 electron. A positive imbalance makes Vzz more positive, but uneven p orbitals, which aren't counted, often outweigh it."]}, "run_times": {"this_property": ["r²SCAN+rVV10 single point with electric field gradients (18 atoms, 108 k-points): 16 s on 16 vCPUs (Intel Xeon).", "r²SCAN+rVV10 single point (18 atoms, 108 k-points): 18 s on 16 vCPUs (Intel Xeon).", "Together these used 9.1 vCPU-minutes."]}}